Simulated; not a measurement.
{"formula": "Sr2Ag3AlSn4", "space_group": "P-4m2", "property": "electron–phonon coupling and superconductivity", "method": {"name": "An attempt at harmonic phonons and their coupling to the electrons by linear response in PBEsol, with spin–orbit coupling", "program": "dft", "known_error": "In our tests on 11 heavy superconductors it gave 0.4 to 3.4 times the measured transition temperatures, and typically 0.8 times."}, "notes": ["The second relaxation has no spin–orbit coupling.", "It's in PBEsol since we don't run r²SCAN's linear response with spin–orbit coupling."], "structure": {"cell": {"a": 4.541, "c": 12.246}, "sites": [["Sr", "2g", 0, 0.5, 0.2497], ["Ag", "1a", 0, 0, 0], ["Ag", "2g", 0, 0.5, 0.6431], ["Al", "1b", 0.5, 0.5, 0], ["Sn", "1c", 0.5, 0.5, 0.5], ["Sn", "1d", 0, 0, 0.5], ["Sn", "2g", 0, 0.5, 0.8647]], "relaxed_in": "r²SCAN", "starting_structure": "a calculated one from the Alexandria database"}, "values": {"electron_phonon_coupling_lambda": null, "superconducting_temperature_K": null}, "ground_state": {"method": "r²SCAN", "program": "dft", "energy_above_hull_meV_per_atom": 4, "magnetic_order": "none"}, "notes_on_the_results": {"notes": ["No value is given. In PBEsol it has an imaginary harmonic phonon, of 1.8i meV at q = (0, 0, 0.5) in the reciprocal axes of the cell that is given, which is small enough to be an error of the meshes or the functional. Over the two modes of that frequency, Sn has 42% of the atoms' mean square displacement, Ag 33%, Al 13% and Sr 12%. That displacement is 100% in the plane of a and b. Of the mean square motion between Sn and its nearest neighbours (Ag and Al), nearly all is across the bonds. There were 2 runs, in which the phonons' mesh, the k-points and the Fermi surface's mesh stood for supercells of the following widths. At 12, 36 and 97 Å, a calculated phonon was imaginary, at 1.6i meV. At 13, 27 and 108 Å, a calculated phonon was imaginary, at 1.8i meV. No larger mesh was tried, by our limits on a calculation's memory and time. For the linear response, the crystal was first relaxed again in PBEsol, where its volume is 2.9% smaller."]}, "run_times": {"this_property": ["PBEsol single point, 2 runs (10 atoms): 13 s (36 k-points) and 38 s (384 k-points) on 4 vCPUs (Intel Xeon).", "PBEsol relaxation (10 atoms, 144 k-points, 6 steps): 45 s on 4 vCPUs (Intel Xeon).", "PBEsol+SOC DFPT electron–phonon coupling with its ground state, Boltzmann resistivity and Eliashberg equations, completed despite an imaginary phonon, 2 runs (10 atoms): 60 min (243 k-points, 9-point q-mesh, 4,608-point fine k- and q-mesh) and 60 min (144 k-points, 18-point q-mesh, 9,216-point fine k- and q-mesh) on 60 vCPUs (Intel Xeon).", "Together these used 120 vCPU-hours."]}}